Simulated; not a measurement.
{"formula": "YbNiGa", "space_group": "Pnma", "property": "electric field gradients and quadrupole couplings", "method": {"name": "r²SCAN", "program": "our DFT code", "known_error": "In our tests on 74 crystals, 83 quadrupole couplings of various elements lay typically 10% from the measured ones, and within 25% four times in five, though small ones can be far off."}, "notes": ["The gradients are for atoms at rest. Vzz is the tensor's principal value of largest size. A coupling is the size of eQVzz/h, for the isotope's tabulated quadrupole moment Q (Stone, IAEA, INDC(NDS)-0833, 2021).", "Spin–orbit coupling is left out, which can move the gradients at and beside Yb. In our tests it moved some heavy elements' by next to nothing, and Bi's in Bi₂Se₃ by over half.", "The gradient at Ni is less sure than the known error says. In our repeats of gradients over 0.3 × 10²¹ V/m² that passed our other checks, our DFT code's and VASP's sizes differed by over a quarter at 17 of 48 sites of Ni and 12 of 44 of Ir, against 4% of all others.", "The remaining notes are on the crystal's structure and ground state.", "One compound that might be among its lowest competing phases, Yb₂Ni₅Ga₅ (structure by analogy, space group Pm, with 36 atoms in its primitive cell), went uncalculated, so the energy above the hull may be too low.", "r²SCAN binds trivalent Yb too weakly, by about 0.6 eV for each Yb atom beyond its usual error, and divalent YbCl₂ by 0.4, in our tests against measurement. It also puts Yb's filled 4f levels too high, which narrows the gap of a compound of divalent Yb or closes it."], "caution": "Some of these results are doubtful; see the notes after them.", "structure": {"cell": {"a": 6.772, "b": 4.214, "c": 7.303}, "sites": [["Yb", "4c", 0.0181, 0.25, 0.1885], ["Ni", "4c", 0.2945, 0.25, 0.8952], ["Ga", "4c", 0.1668, 0.25, 0.5742]], "relaxed_in": "r²SCAN", "starting_structure": "a calculated one from the Materials Project"}, "values": {"sites": {"Yb": {"Vzz_1e21_V_per_m2": null}, "Ni": {"Vzz_1e21_V_per_m2": 3.08, "asymmetry": 0.38, "isotope": "61Ni", "quadrupole_coupling_size_MHz": 12.1, "highest_NQR_line_MHz": 6.18}, "Ga": {"Vzz_1e21_V_per_m2": 3.95, "asymmetry": 0.69, "Vzz_axis": "at 60° to its shortest bond (to Ni)", "isotope": "69Ga", "quadrupole_coupling_size_MHz": 16.3, "highest_NQR_line_MHz": 8.79}}}, "ground_state": {"method": "r²SCAN", "program": "our DFT code", "energy_above_hull_meV_per_atom": 0, "magnetic_order": "none"}, "notes_on_the_results": {"notes": ["In 10²¹ V/m², Vzz comes out as +6.31 (asymmetry 0.05) at Yb. That isn't given as a value, since the f shell may be partly filled, and this calculation can't be relied on for which of its orbitals are filled.", "By Löwdin's projections, Ga's p orbital along the axis of Vzz holds 0.73 electrons, and the two across it 0.80 each on average. These counts move charge from anions to cations, so they compare only between sites with like neighbours, and to about 0.03 electron. In our tests an imbalance of under 0.2 electron followed the gradient poorly.", "At Ni, a coarser mesh of k-points may change the gradient by up to a quarter, or by 0.04 × 10²¹ V/m² where it is small.", "The remaining notes are on the crystal's structure and ground state.", "Learned potentials relaxed some other structures of this formula and put them higher, and DFT didn't calculate them, so one may still be lower.", "Spin–orbit coupling takes the ground state's density of states at the Fermi level from 1.08 to 1.72 per eV per atom. So large a change may come from a sharp peak, and is then unreliable."]}, "run_times": {"this_property": ["Our DFT code, r²SCAN single point with electric field gradients, 2 runs (12 atoms): 19 s (450 k-points) and 37 s (924 k-points) on 16 vCPUs (AMD EPYC).", "Our DFT code, r²SCAN single point (12 atoms, 450 k-points): 29 s on 16 vCPUs (AMD EPYC).", "Together these used 23 vCPU-minutes."]}}